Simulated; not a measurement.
{"series": "XPS shifts: oxygen vacancies in amorphous Ga–Zn oxide (Ga:Zn = 2:1)", "what_changes": "the site", "about": "These values are gathered from the members' own records, and the series may have further members that aren't given here. A pair of members is compared in the methods that have both. The methods disagree on it if two put it in opposite orders, each by more than any stated margin, and it's otherwise too close to tell if one is within that margin. Signs are counted likewise. A percentage is null where the mean size is within the margin. Agreement between methods doesn't show that they're right.", "quantities": [{"quantity": "the change from the perfect film in the mean initial-state shift of the O within 4 Å of the defect at charge 0, in eV", "methods_and_checks": ["Plane-wave PAW DFT in VASP 6.6.1, with the potentials In_d, Ga_d_GW, Zn, O and H, at 450 eV, in a periodic amorphous cell of about 72 metal atoms, made self-consistent at the one k-point (¼, ¼, ¼). Each run begins with a rough one in PBEsol, which in a charged cell gives a BRMIX warning, as it starts from neutral atoms. Every run is a single point at a structure that r²SCAN relaxed in our DFT code, in a cell that a learned potential had quenched. A defect's structure is a minimum from a search about one site. It needn't be the lowest there, nor its charge the stable one. The cell has one defect for about 100 O, and a uniform background cancels any charge. Its O are matched to the perfect film's by the least movement, which also names any vacant site, and a distance from the defect is from the nearest of that site and its H. r²SCAN and LAK are meta-GGAs, and HSE06 is a screened hybrid. A shift is a core electron's binding energy, as XPS sees it, less its element's mean in the perfect cell. An initial-state shift has no hole, and is that of the depth of r²SCAN's 1s level, for the metals too. A shift with the hole comes from the cost in total energy of taking an electron from one atom's O 1s, In 3d, Ga 2p or Zn 2p shell and out of the cell, while the valence electrons relax, without spin, and the atoms and the other core electrons are held. That cost less the 1s level's depth is set against its mean over eight O, or two atoms of that metal, drawn at random from the perfect cell, and the difference is added to the initial-state shift. A defect's cell is aligned with the perfect one on the levels of the half of the atoms that lie furthest from the defect. The atoms described are any hydroxyl's O, the nearest metal to any H on metal and, where electrons are trapped, the nearby metal or pair of metals whose spheres gain most s electrons in r²SCAN. Beside an H, those must also match the metals that hold the electrons in our DFT code. If that leaves no O or no metal, the most changed one is added, which is that within 4 Å whose 1s level the defect moves most, up or down. In, Ga and Zn count as bonded to O within 2.65, 2.35 and 2.5 Å, and to H within 2.45, 2.2 and 2.25, and H to O within 1.3. An initial-state shift can have the wrong sign beside a defect: in our first 450 or so defects, r²SCAN's hole added 0.4 to 1.0 eV at a hydroxyl, and took 0.3 to 1.0 eV from a metal with trapped electrons, 0.2 ± 0.1 from a hydride's metal and 0.1 ± 0.2 from an O beside a vacancy. Beside a charged defect that was alone, with no free carriers, the shifts would be roughly 0.2 eV higher for each positive charge and lower for each negative one, which can be 100% of them, and that isn't added. The few drawn atoms leave the zero of the shifts with a hole unsure by about 0.04 eV, or 8% of a shift of 0.5 eV. In five defects' cells, a cutoff of 600 eV or four k-points moved r²SCAN's shifts by at most 0.01 eV, or 2% of their mean size. Between gases, such shifts were within about 5% of those of PySCF with all electrons, though each metal had only two or three gases. No larger cell was tried, and no second code has repeated a film. Against hydroxyls' measured O 1s shifts in eight crystalline hydroxides and oxyhydroxides, r²SCAN's were 14% (0.16 eV) off on average, mostly too small, which passes our bar of 25%. LAK's and HSE06's were 12% off. In amorphous InGaZnO₄, ZnGa₂O₄ and ZnAl₂O₄, seven separations of O 1s from a metal's line, less the same in that metal's own oxide, were 92% (0.23 eV) off in r²SCAN, which misses that bar, though the sources themselves scatter by 0.1 to 0.3 eV. The shifts of metal–metal bonds in GaSe and InSe had the right sign and were 33% too small, but are too few for a test. No shift at a vacancy or a hydride was checked."], "members": [{"member": "cell 1, site 101", "r²SCAN": -0.04}, {"member": "cell 1, site 114", "r²SCAN": -0.05}, {"member": "cell 1, site 127", "r²SCAN": -0.01}, {"member": "cell 1, site 96", "r²SCAN": -0.18}, {"member": "cell 2, site 126", "r²SCAN": -0.1}, {"member": "cell 2, site 149", "note": "Its form leaves a lasting rearrangement of the film.", "r²SCAN": -0.15}, {"member": "cell 2, site 156", "r²SCAN": 0.03}, {"member": "cell 2, site 87", "note": "Its form leaves a lasting rearrangement of the film.", "r²SCAN": 0.01}, {"member": "cell 3, site 101", "note": "Its form leaves a lasting rearrangement of the film.", "r²SCAN": -0.18}, {"member": "cell 3, site 103", "r²SCAN": 0.02}, {"member": "cell 3, site 167", "r²SCAN": -0.03}, {"member": "cell 3, site 93", "r²SCAN": 0.0}, {"member": "cell 4, site 103", "r²SCAN": 0.05}, {"member": "cell 4, site 104", "r²SCAN": -0.11}, {"member": "cell 4, site 160", "note": "Its form leaves a lasting rearrangement of the film.", "r²SCAN": 0.06}, {"member": "cell 4, site 161", "r²SCAN": 0.05}, {"member": "cell 5, site 118", "r²SCAN": 0.03}, {"member": "cell 5, site 133", "note": "Its form leaves a lasting rearrangement of the film.", "r²SCAN": 0.12}, {"member": "cell 5, site 152", "r²SCAN": 0.02}, {"member": "cell 5, site 164", "r²SCAN": -0.03}, {"member": "cell 6, site 108", "r²SCAN": 0.01}, {"member": "cell 6, site 112", "note": "Its form leaves a lasting rearrangement of the film.", "r²SCAN": -0.07}, {"member": "cell 6, site 79", "r²SCAN": -0.34}, {"member": "cell 6, site 94", "r²SCAN": 0.0}, {"member": "cell 7, site 112", "r²SCAN": -0.14}, {"member": "cell 7, site 136", "r²SCAN": 0.06}, {"member": "cell 7, site 140", "note": "Its form leaves a lasting rearrangement of the film."}, {"member": "cell 7, site 88", "note": "Its form leaves a lasting rearrangement of the film.", "r²SCAN": -0.03}, {"member": "cell 8, site 138", "r²SCAN": 0.03}, {"member": "cell 8, site 148", "r²SCAN": 0.16}, {"member": "cell 8, site 160", "r²SCAN": 0.01}, {"member": "cell 8, site 77", "r²SCAN": 0.01}]}, {"quantity": "the change from the perfect film in the number of the cell's O with an initial-state shift of over +0.8 eV at charge 0", "methods_and_checks": ["Plane-wave PAW DFT in VASP 6.6.1, with the potentials In_d, Ga_d_GW, Zn, O and H, at 450 eV, in a periodic amorphous cell of about 72 metal atoms, made self-consistent at the one k-point (¼, ¼, ¼). Each run begins with a rough one in PBEsol, which in a charged cell gives a BRMIX warning, as it starts from neutral atoms. Every run is a single point at a structure that r²SCAN relaxed in our DFT code, in a cell that a learned potential had quenched. A defect's structure is a minimum from a search about one site. It needn't be the lowest there, nor its charge the stable one. The cell has one defect for about 100 O, and a uniform background cancels any charge. Its O are matched to the perfect film's by the least movement, which also names any vacant site, and a distance from the defect is from the nearest of that site and its H. r²SCAN and LAK are meta-GGAs, and HSE06 is a screened hybrid. A shift is a core electron's binding energy, as XPS sees it, less its element's mean in the perfect cell. An initial-state shift has no hole, and is that of the depth of r²SCAN's 1s level, for the metals too. A shift with the hole comes from the cost in total energy of taking an electron from one atom's O 1s, In 3d, Ga 2p or Zn 2p shell and out of the cell, while the valence electrons relax, without spin, and the atoms and the other core electrons are held. That cost less the 1s level's depth is set against its mean over eight O, or two atoms of that metal, drawn at random from the perfect cell, and the difference is added to the initial-state shift. A defect's cell is aligned with the perfect one on the levels of the half of the atoms that lie furthest from the defect. The atoms described are any hydroxyl's O, the nearest metal to any H on metal and, where electrons are trapped, the nearby metal or pair of metals whose spheres gain most s electrons in r²SCAN. Beside an H, those must also match the metals that hold the electrons in our DFT code. If that leaves no O or no metal, the most changed one is added, which is that within 4 Å whose 1s level the defect moves most, up or down. In, Ga and Zn count as bonded to O within 2.65, 2.35 and 2.5 Å, and to H within 2.45, 2.2 and 2.25, and H to O within 1.3. An initial-state shift can have the wrong sign beside a defect: in our first 450 or so defects, r²SCAN's hole added 0.4 to 1.0 eV at a hydroxyl, and took 0.3 to 1.0 eV from a metal with trapped electrons, 0.2 ± 0.1 from a hydride's metal and 0.1 ± 0.2 from an O beside a vacancy. Beside a charged defect that was alone, with no free carriers, the shifts would be roughly 0.2 eV higher for each positive charge and lower for each negative one, which can be 100% of them, and that isn't added. The few drawn atoms leave the zero of the shifts with a hole unsure by about 0.04 eV, or 8% of a shift of 0.5 eV. In five defects' cells, a cutoff of 600 eV or four k-points moved r²SCAN's shifts by at most 0.01 eV, or 2% of their mean size. Between gases, such shifts were within about 5% of those of PySCF with all electrons, though each metal had only two or three gases. No larger cell was tried, and no second code has repeated a film. Against hydroxyls' measured O 1s shifts in eight crystalline hydroxides and oxyhydroxides, r²SCAN's were 14% (0.16 eV) off on average, mostly too small, which passes our bar of 25%. LAK's and HSE06's were 12% off. In amorphous InGaZnO₄, ZnGa₂O₄ and ZnAl₂O₄, seven separations of O 1s from a metal's line, less the same in that metal's own oxide, were 92% (0.23 eV) off in r²SCAN, which misses that bar, though the sources themselves scatter by 0.1 to 0.3 eV. The shifts of metal–metal bonds in GaSe and InSe had the right sign and were 33% too small, but are too few for a test. No shift at a vacancy or a hydride was checked."], "members": [{"member": "cell 1, site 101", "r²SCAN": 0.0}, {"member": "cell 1, site 114", "r²SCAN": 2.0}, {"member": "cell 1, site 127", "r²SCAN": 0.0}, {"member": "cell 1, site 96", "r²SCAN": -2.0}, {"member": "cell 2, site 126", "r²SCAN": 0.0}, {"member": "cell 2, site 149", "note": "Its form leaves a lasting rearrangement of the film.", "r²SCAN": 4.0}, {"member": "cell 2, site 156", "r²SCAN": 0.0}, {"member": "cell 2, site 87", "note": "Its form leaves a lasting rearrangement of the film.", "r²SCAN": 0.0}, {"member": "cell 3, site 101", "note": "Its form leaves a lasting rearrangement of the film.", "r²SCAN": 0.0}, {"member": "cell 3, site 103", "r²SCAN": -1.0}, {"member": "cell 3, site 167", "r²SCAN": -2.0}, {"member": "cell 3, site 93", "r²SCAN": -3.0}, {"member": "cell 4, site 103", "r²SCAN": 2.0}, {"member": "cell 4, site 104", "r²SCAN": 0.0}, {"member": "cell 4, site 160", "note": "Its form leaves a lasting rearrangement of the film.", "r²SCAN": 0.0}, {"member": "cell 4, site 161", "r²SCAN": 1.0}, {"member": "cell 5, site 118", "r²SCAN": 0.0}, {"member": "cell 5, site 133", "note": "Its form leaves a lasting rearrangement of the film.", "r²SCAN": 0.0}, {"member": "cell 5, site 152", "r²SCAN": 0.0}, {"member": "cell 5, site 164", "r²SCAN": 0.0}, {"member": "cell 6, site 108", "r²SCAN": 0.0}, {"member": "cell 6, site 112", "note": "Its form leaves a lasting rearrangement of the film.", "r²SCAN": 0.0}, {"member": "cell 6, site 79", "r²SCAN": -1.0}, {"member": "cell 6, site 94", "r²SCAN": 0.0}, {"member": "cell 7, site 112", "r²SCAN": -1.0}, {"member": "cell 7, site 136", "r²SCAN": 2.0}, {"member": "cell 7, site 140", "note": "Its form leaves a lasting rearrangement of the film.", "r²SCAN": -2.0}, {"member": "cell 7, site 88", "note": "Its form leaves a lasting rearrangement of the film.", "r²SCAN": -1.0}, {"member": "cell 8, site 138", "r²SCAN": -1.0}, {"member": "cell 8, site 148", "r²SCAN": 2.0}, {"member": "cell 8, site 160", "r²SCAN": 0.0}, {"member": "cell 8, site 77", "r²SCAN": 0.0}]}, {"quantity": "the change from the perfect film in the mean initial-state shift of the O within 4 Å of the defect at charge +2, in eV", "methods_and_checks": ["Plane-wave PAW DFT in VASP 6.6.1, with the potentials In_d, Ga_d_GW, Zn, O and H, at 450 eV, in a periodic amorphous cell of about 72 metal atoms, made self-consistent at the one k-point (¼, ¼, ¼). Each run begins with a rough one in PBEsol, which in a charged cell gives a BRMIX warning, as it starts from neutral atoms. Every run is a single point at a structure that r²SCAN relaxed in our DFT code, in a cell that a learned potential had quenched. A defect's structure is a minimum from a search about one site. It needn't be the lowest there, nor its charge the stable one. The cell has one defect for about 100 O, and a uniform background cancels any charge. Its O are matched to the perfect film's by the least movement, which also names any vacant site, and a distance from the defect is from the nearest of that site and its H. r²SCAN and LAK are meta-GGAs, and HSE06 is a screened hybrid. A shift is a core electron's binding energy, as XPS sees it, less its element's mean in the perfect cell. An initial-state shift has no hole, and is that of the depth of r²SCAN's 1s level, for the metals too. A shift with the hole comes from the cost in total energy of taking an electron from one atom's O 1s, In 3d, Ga 2p or Zn 2p shell and out of the cell, while the valence electrons relax, without spin, and the atoms and the other core electrons are held. That cost less the 1s level's depth is set against its mean over eight O, or two atoms of that metal, drawn at random from the perfect cell, and the difference is added to the initial-state shift. A defect's cell is aligned with the perfect one on the levels of the half of the atoms that lie furthest from the defect. The atoms described are any hydroxyl's O, the nearest metal to any H on metal and, where electrons are trapped, the nearby metal or pair of metals whose spheres gain most s electrons in r²SCAN. Beside an H, those must also match the metals that hold the electrons in our DFT code. If that leaves no O or no metal, the most changed one is added, which is that within 4 Å whose 1s level the defect moves most, up or down. In, Ga and Zn count as bonded to O within 2.65, 2.35 and 2.5 Å, and to H within 2.45, 2.2 and 2.25, and H to O within 1.3. An initial-state shift can have the wrong sign beside a defect: in our first 450 or so defects, r²SCAN's hole added 0.4 to 1.0 eV at a hydroxyl, and took 0.3 to 1.0 eV from a metal with trapped electrons, 0.2 ± 0.1 from a hydride's metal and 0.1 ± 0.2 from an O beside a vacancy. Beside a charged defect that was alone, with no free carriers, the shifts would be roughly 0.2 eV higher for each positive charge and lower for each negative one, which can be 100% of them, and that isn't added. The few drawn atoms leave the zero of the shifts with a hole unsure by about 0.04 eV, or 8% of a shift of 0.5 eV. In five defects' cells, a cutoff of 600 eV or four k-points moved r²SCAN's shifts by at most 0.01 eV, or 2% of their mean size. Between gases, such shifts were within about 5% of those of PySCF with all electrons, though each metal had only two or three gases. No larger cell was tried, and no second code has repeated a film. Against hydroxyls' measured O 1s shifts in eight crystalline hydroxides and oxyhydroxides, r²SCAN's were 14% (0.16 eV) off on average, mostly too small, which passes our bar of 25%. LAK's and HSE06's were 12% off. In amorphous InGaZnO₄, ZnGa₂O₄ and ZnAl₂O₄, seven separations of O 1s from a metal's line, less the same in that metal's own oxide, were 92% (0.23 eV) off in r²SCAN, which misses that bar, though the sources themselves scatter by 0.1 to 0.3 eV. The shifts of metal–metal bonds in GaSe and InSe had the right sign and were 33% too small, but are too few for a test. No shift at a vacancy or a hydride was checked."], "members": [{"member": "cell 1, site 101", "r²SCAN": 0.14}, {"member": "cell 1, site 114", "note": "Its form leaves a lasting rearrangement of the film.", "r²SCAN": 0.18}, {"member": "cell 1, site 127", "note": "Its form leaves a lasting rearrangement of the film.", "r²SCAN": -0.03}, {"member": "cell 1, site 96", "note": "Its form leaves a lasting rearrangement of the film.", "r²SCAN": 0.21}, {"member": "cell 2, site 126", "note": "Its form leaves a lasting rearrangement of the film.", "r²SCAN": 0.44}, {"member": "cell 2, site 149", "note": "Its form leaves a lasting rearrangement of the film.", "r²SCAN": 0.08}, {"member": "cell 2, site 156", "r²SCAN": 0.44}, {"member": "cell 2, site 87", "r²SCAN": 0.16}, {"member": "cell 3, site 101", "note": "Its form leaves a lasting rearrangement of the film.", "r²SCAN": 0.19}, {"member": "cell 3, site 103", "r²SCAN": 0.08}, {"member": "cell 3, site 167", "note": "Its form leaves a lasting rearrangement of the film.", "r²SCAN": 0.3}, {"member": "cell 3, site 93", "r²SCAN": 0.32}, {"member": "cell 4, site 103", "r²SCAN": 0.19}, {"member": "cell 4, site 104", "note": "Its form lies over another that a wider search found at its site.", "r²SCAN": 0.19}, {"member": "cell 4, site 160", "r²SCAN": 0.21}, {"member": "cell 4, site 161", "note": "Its form leaves a lasting rearrangement of the film."}, {"member": "cell 5, site 118", "r²SCAN": 0.26}, {"member": "cell 5, site 133", "note": "Its form leaves a lasting rearrangement of the film.", "r²SCAN": 0.15}, {"member": "cell 5, site 152", "note": "Its form leaves a lasting rearrangement of the film.", "r²SCAN": 0.01}, {"member": "cell 5, site 164", "note": "Its form leaves a lasting rearrangement of the film.", "r²SCAN": 0.14}, {"member": "cell 6, site 108", "r²SCAN": 0.19}, {"member": "cell 6, site 112", "r²SCAN": -0.04}, {"member": "cell 6, site 79", "note": "Its form leaves a lasting rearrangement of the film. Its form lies over another that a wider search found at its site.", "r²SCAN": 0.18}, {"member": "cell 6, site 79, from a later search", "r²SCAN": 0.42}, {"member": "cell 6, site 94", "r²SCAN": 0.05}, {"member": "cell 7, site 112", "note": "Its form lies over another that a wider search found at its site.", "r²SCAN": 0.23}, {"member": "cell 7, site 112, from a later search", "note": "Its form leaves a lasting rearrangement of the film.", "r²SCAN": 0.21}, {"member": "cell 7, site 136", "r²SCAN": 0.24}, {"member": "cell 7, site 140", "r²SCAN": -0.06}, {"member": "cell 7, site 88", "note": "Its form leaves a lasting rearrangement of the film.", "r²SCAN": -0.19}, {"member": "cell 8, site 138", "note": "Its form leaves a lasting rearrangement of the film.", "r²SCAN": 0.14}, {"member": "cell 8, site 148", "r²SCAN": 0.38}, {"member": "cell 8, site 160", "r²SCAN": 0.26}, {"member": "cell 8, site 77", "r²SCAN": 0.21}]}, {"quantity": "the change from the perfect film in the number of the cell's O with an initial-state shift of over +0.8 eV at charge +2", "methods_and_checks": ["Plane-wave PAW DFT in VASP 6.6.1, with the potentials In_d, Ga_d_GW, Zn, O and H, at 450 eV, in a periodic amorphous cell of about 72 metal atoms, made self-consistent at the one k-point (¼, ¼, ¼). Each run begins with a rough one in PBEsol, which in a charged cell gives a BRMIX warning, as it starts from neutral atoms. Every run is a single point at a structure that r²SCAN relaxed in our DFT code, in a cell that a learned potential had quenched. A defect's structure is a minimum from a search about one site. It needn't be the lowest there, nor its charge the stable one. The cell has one defect for about 100 O, and a uniform background cancels any charge. Its O are matched to the perfect film's by the least movement, which also names any vacant site, and a distance from the defect is from the nearest of that site and its H. r²SCAN and LAK are meta-GGAs, and HSE06 is a screened hybrid. A shift is a core electron's binding energy, as XPS sees it, less its element's mean in the perfect cell. An initial-state shift has no hole, and is that of the depth of r²SCAN's 1s level, for the metals too. A shift with the hole comes from the cost in total energy of taking an electron from one atom's O 1s, In 3d, Ga 2p or Zn 2p shell and out of the cell, while the valence electrons relax, without spin, and the atoms and the other core electrons are held. That cost less the 1s level's depth is set against its mean over eight O, or two atoms of that metal, drawn at random from the perfect cell, and the difference is added to the initial-state shift. A defect's cell is aligned with the perfect one on the levels of the half of the atoms that lie furthest from the defect. The atoms described are any hydroxyl's O, the nearest metal to any H on metal and, where electrons are trapped, the nearby metal or pair of metals whose spheres gain most s electrons in r²SCAN. Beside an H, those must also match the metals that hold the electrons in our DFT code. If that leaves no O or no metal, the most changed one is added, which is that within 4 Å whose 1s level the defect moves most, up or down. In, Ga and Zn count as bonded to O within 2.65, 2.35 and 2.5 Å, and to H within 2.45, 2.2 and 2.25, and H to O within 1.3. An initial-state shift can have the wrong sign beside a defect: in our first 450 or so defects, r²SCAN's hole added 0.4 to 1.0 eV at a hydroxyl, and took 0.3 to 1.0 eV from a metal with trapped electrons, 0.2 ± 0.1 from a hydride's metal and 0.1 ± 0.2 from an O beside a vacancy. Beside a charged defect that was alone, with no free carriers, the shifts would be roughly 0.2 eV higher for each positive charge and lower for each negative one, which can be 100% of them, and that isn't added. The few drawn atoms leave the zero of the shifts with a hole unsure by about 0.04 eV, or 8% of a shift of 0.5 eV. In five defects' cells, a cutoff of 600 eV or four k-points moved r²SCAN's shifts by at most 0.01 eV, or 2% of their mean size. Between gases, such shifts were within about 5% of those of PySCF with all electrons, though each metal had only two or three gases. No larger cell was tried, and no second code has repeated a film. Against hydroxyls' measured O 1s shifts in eight crystalline hydroxides and oxyhydroxides, r²SCAN's were 14% (0.16 eV) off on average, mostly too small, which passes our bar of 25%. LAK's and HSE06's were 12% off. In amorphous InGaZnO₄, ZnGa₂O₄ and ZnAl₂O₄, seven separations of O 1s from a metal's line, less the same in that metal's own oxide, were 92% (0.23 eV) off in r²SCAN, which misses that bar, though the sources themselves scatter by 0.1 to 0.3 eV. The shifts of metal–metal bonds in GaSe and InSe had the right sign and were 33% too small, but are too few for a test. No shift at a vacancy or a hydride was checked."], "members": [{"member": "cell 1, site 101", "r²SCAN": 0.0}, {"member": "cell 1, site 114", "note": "Its form leaves a lasting rearrangement of the film.", "r²SCAN": 2.0}, {"member": "cell 1, site 127", "note": "Its form leaves a lasting rearrangement of the film.", "r²SCAN": -4.0}, {"member": "cell 1, site 96", "note": "Its form leaves a lasting rearrangement of the film.", "r²SCAN": 1.0}, {"member": "cell 2, site 126", "note": "Its form leaves a lasting rearrangement of the film.", "r²SCAN": 2.0}, {"member": "cell 2, site 149", "note": "Its form leaves a lasting rearrangement of the film.", "r²SCAN": 1.0}, {"member": "cell 2, site 156", "r²SCAN": 5.0}, {"member": "cell 2, site 87", "r²SCAN": -1.0}, {"member": "cell 3, site 101", "note": "Its form leaves a lasting rearrangement of the film.", "r²SCAN": -2.0}, {"member": "cell 3, site 103", "r²SCAN": 0.0}, {"member": "cell 3, site 167", "note": "Its form leaves a lasting rearrangement of the film.", "r²SCAN": 3.0}, {"member": "cell 3, site 93", "r²SCAN": -2.0}, {"member": "cell 4, site 103", "r²SCAN": 5.0}, {"member": "cell 4, site 104", "note": "Its form lies over another that a wider search found at its site.", "r²SCAN": 3.0}, {"member": "cell 4, site 160", "r²SCAN": 5.0}, {"member": "cell 4, site 161", "note": "Its form leaves a lasting rearrangement of the film.", "r²SCAN": 1.0}, {"member": "cell 5, site 118", "r²SCAN": 1.0}, {"member": "cell 5, site 133", "note": "Its form leaves a lasting rearrangement of the film.", "r²SCAN": 2.0}, {"member": "cell 5, site 152", "note": "Its form leaves a lasting rearrangement of the film.", "r²SCAN": 0.0}, {"member": "cell 5, site 164", "note": "Its form leaves a lasting rearrangement of the film.", "r²SCAN": 1.0}, {"member": "cell 6, site 108", "r²SCAN": 1.0}, {"member": "cell 6, site 112", "r²SCAN": 0.0}, {"member": "cell 6, site 79", "note": "Its form leaves a lasting rearrangement of the film. Its form lies over another that a wider search found at its site.", "r²SCAN": 6.0}, {"member": "cell 6, site 79, from a later search", "r²SCAN": 2.0}, {"member": "cell 6, site 94", "r²SCAN": 1.0}, {"member": "cell 7, site 112", "note": "Its form lies over another that a wider search found at its site.", "r²SCAN": 1.0}, {"member": "cell 7, site 112, from a later search", "note": "Its form leaves a lasting rearrangement of the film.", "r²SCAN": 4.0}, {"member": "cell 7, site 136", "r²SCAN": 1.0}, {"member": "cell 7, site 140", "r²SCAN": -1.0}, {"member": "cell 7, site 88", "note": "Its form leaves a lasting rearrangement of the film.", "r²SCAN": -3.0}, {"member": "cell 8, site 138", "note": "Its form leaves a lasting rearrangement of the film.", "r²SCAN": -1.0}, {"member": "cell 8, site 148", "r²SCAN": 2.0}, {"member": "cell 8, site 160", "r²SCAN": 2.0}, {"member": "cell 8, site 77", "r²SCAN": 4.0}]}, {"quantity": "the Ga 2p shift of a metal with a share of the trapped electrons at charge 0, with the hole, in eV", "methods_and_checks": ["Plane-wave PAW DFT in VASP 6.6.1, with the potentials In_d, Ga_d_GW, Zn, O and H, at 450 eV, in a periodic amorphous cell of about 72 metal atoms, made self-consistent at the one k-point (¼, ¼, ¼). Each run begins with a rough one in PBEsol, which in a charged cell gives a BRMIX warning, as it starts from neutral atoms. Every run is a single point at a structure that r²SCAN relaxed in our DFT code, in a cell that a learned potential had quenched. A defect's structure is a minimum from a search about one site. It needn't be the lowest there, nor its charge the stable one. The cell has one defect for about 100 O, and a uniform background cancels any charge. Its O are matched to the perfect film's by the least movement, which also names any vacant site, and a distance from the defect is from the nearest of that site and its H. r²SCAN and LAK are meta-GGAs, and HSE06 is a screened hybrid. A shift is a core electron's binding energy, as XPS sees it, less its element's mean in the perfect cell. An initial-state shift has no hole, and is that of the depth of r²SCAN's 1s level, for the metals too. A shift with the hole comes from the cost in total energy of taking an electron from one atom's O 1s, In 3d, Ga 2p or Zn 2p shell and out of the cell, while the valence electrons relax, without spin, and the atoms and the other core electrons are held. That cost less the 1s level's depth is set against its mean over eight O, or two atoms of that metal, drawn at random from the perfect cell, and the difference is added to the initial-state shift. A defect's cell is aligned with the perfect one on the levels of the half of the atoms that lie furthest from the defect. The atoms described are any hydroxyl's O, the nearest metal to any H on metal and, where electrons are trapped, the nearby metal or pair of metals whose spheres gain most s electrons in r²SCAN. Beside an H, those must also match the metals that hold the electrons in our DFT code. If that leaves no O or no metal, the most changed one is added, which is that within 4 Å whose 1s level the defect moves most, up or down. In, Ga and Zn count as bonded to O within 2.65, 2.35 and 2.5 Å, and to H within 2.45, 2.2 and 2.25, and H to O within 1.3. An initial-state shift can have the wrong sign beside a defect: in our first 450 or so defects, r²SCAN's hole added 0.4 to 1.0 eV at a hydroxyl, and took 0.3 to 1.0 eV from a metal with trapped electrons, 0.2 ± 0.1 from a hydride's metal and 0.1 ± 0.2 from an O beside a vacancy. Beside a charged defect that was alone, with no free carriers, the shifts would be roughly 0.2 eV higher for each positive charge and lower for each negative one, which can be 100% of them, and that isn't added. The few drawn atoms leave the zero of the shifts with a hole unsure by about 0.04 eV, or 8% of a shift of 0.5 eV. In five defects' cells, a cutoff of 600 eV or four k-points moved r²SCAN's shifts by at most 0.01 eV, or 2% of their mean size. Between gases, such shifts were within about 5% of those of PySCF with all electrons, though each metal had only two or three gases. No larger cell was tried, and no second code has repeated a film. Against hydroxyls' measured O 1s shifts in eight crystalline hydroxides and oxyhydroxides, r²SCAN's were 14% (0.16 eV) off on average, mostly too small, which passes our bar of 25%. LAK's and HSE06's were 12% off. In amorphous InGaZnO₄, ZnGa₂O₄ and ZnAl₂O₄, seven separations of O 1s from a metal's line, less the same in that metal's own oxide, were 92% (0.23 eV) off in r²SCAN, which misses that bar, though the sources themselves scatter by 0.1 to 0.3 eV. The shifts of metal–metal bonds in GaSe and InSe had the right sign and were 33% too small, but are too few for a test. No shift at a vacancy or a hydride was checked."], "members": [{"member": "cell 1, site 101, Ga 10 (3 O)", "r²SCAN": -0.36, "LAK": -0.35, "HSE06": -0.37}, {"member": "cell 1, site 101, Ga 42 (3 O)", "r²SCAN": -0.4, "LAK": -0.37, "HSE06": -0.39}, {"member": "cell 1, site 114, Ga 32 (3 O)", "r²SCAN": -0.34, "LAK": -0.32, "HSE06": -0.35}, {"member": "cell 1, site 114, Ga 45 (4 O)", "r²SCAN": -0.31, "LAK": -0.29, "HSE06": -0.32}, {"member": "cell 1, site 127, Ga 28 (3 O)", "r²SCAN": -0.52, "LAK": -0.52, "HSE06": -0.54}, {"member": "cell 1, site 127, Ga 7 (3 O)", "r²SCAN": -0.53, "LAK": -0.53, "HSE06": -0.55}, {"member": "cell 1, site 96, Ga 12 (3 O)", "r²SCAN": -0.15, "LAK": -0.11, "HSE06": -0.13}, {"member": "cell 1, site 96, Ga 17 (3 O)", "r²SCAN": -0.39, "LAK": -0.38, "HSE06": -0.4}, {"member": "cell 2, site 126, Ga 24 (3 O)", "r²SCAN": -0.36, "LAK": -0.36, "HSE06": -0.38}, {"member": "cell 2, site 126, Ga 8 (3 O)", "r²SCAN": -0.45, "LAK": -0.45, "HSE06": -0.47}, {"member": "cell 2, site 149, Ga 15 (4 O)", "note": "Its form leaves a lasting rearrangement of the film.", "r²SCAN": -1.16, "HSE06": -1.25}, {"member": "cell 2, site 149, Ga 7 (3 O)", "note": "Its form leaves a lasting rearrangement of the film.", "r²SCAN": -1.2, "LAK": -1.22, "HSE06": -1.27}, {"member": "cell 2, site 156, Ga 37 (3 O)", "r²SCAN": -0.19, "LAK": -0.14, "HSE06": -0.2}, {"member": "cell 2, site 156, Ga 5 (3 O)", "r²SCAN": -0.64, "LAK": -0.63, "HSE06": -0.68}, {"member": "cell 2, site 87, Ga 11 (4 O)", "note": "Its form leaves a lasting rearrangement of the film.", "r²SCAN": -1.35, "LAK": -1.38, "HSE06": -1.46}, {"member": "cell 3, site 101, Ga 31 (4 O)", "note": "Its form leaves a lasting rearrangement of the film.", "r²SCAN": -0.41, "LAK": -0.4, "HSE06": -0.47}, {"member": "cell 3, site 101, Ga 7 (3 O)", "note": "Its form leaves a lasting rearrangement of the film.", "r²SCAN": -0.38, "LAK": -0.4, "HSE06": -0.43}, {"member": "cell 3, site 103, Ga 30 (4 O)", "r²SCAN": 0.09, "LAK": 0.14, "HSE06": 0.08}, {"member": "cell 3, site 103, Ga 6 (3 O)", "r²SCAN": -0.3, "LAK": -0.31, "HSE06": -0.33}, {"member": "cell 3, site 167, Ga 1 (3 O)", "r²SCAN": -0.53, "LAK": -0.54, "HSE06": -0.57}, {"member": "cell 3, site 167, Ga 14 (3 O)", "r²SCAN": -0.46, "LAK": -0.45, "HSE06": -0.51}, {"member": "cell 3, site 93, Ga 40 (3 O)", "r²SCAN": -0.79, "LAK": -0.81, "HSE06": -0.87}, {"member": "cell 4, site 103, Ga 40 (3 O)", "r²SCAN": -0.67, "LAK": -0.72, "HSE06": -0.74}, {"member": "cell 4, site 104, Ga 34 (3 O)", "r²SCAN": -0.34, "LAK": -0.32, "HSE06": -0.4}, {"member": "cell 4, site 104, Ga 47 (3 O)", "LAK": -0.67, "HSE06": -0.73}, {"member": "cell 4, site 160, Ga 38 (3 O)", "note": "Its form leaves a lasting rearrangement of the film.", "LAK": -0.3, "HSE06": -0.32}, {"member": "cell 4, site 160, Ga 5 (3 O)", "note": "Its form leaves a lasting rearrangement of the film.", "r²SCAN": -0.28, "LAK": -0.29, "HSE06": -0.32}, {"r²SCAN": -0.51, "LAK": -0.52, "HSE06": -0.57}, {"member": "cell 5, site 118, Ga 29 (3 O)", "r²SCAN": -0.18, "LAK": -0.16, "HSE06": -0.19}, {"member": "cell 5, site 118, Ga 33 (3 O)", "LAK": -0.69, "HSE06": -0.69}, {"member": "cell 5, site 133, Ga 23 (3 O)", "note": "Its form leaves a lasting rearrangement of the film.", "r²SCAN": -0.21, "LAK": -0.2, "HSE06": -0.24}, {"member": "cell 5, site 133, Ga 25 (3 O)", "note": "Its form leaves a lasting rearrangement of the film.", "r²SCAN": -0.29, "LAK": -0.28, "HSE06": -0.33}, {"member": "cell 5, site 152, Ga 10 (3 O)", "r²SCAN": -0.25, "LAK": -0.25, "HSE06": -0.24}, {"member": "cell 5, site 164, Ga 15 (3 O)", "r²SCAN": -0.4, "LAK": -0.37, "HSE06": -0.42}, {"member": "cell 5, site 164, Ga 21 (3 O)", "r²SCAN": -0.06, "LAK": -0.03, "HSE06": -0.05}, {"member": "cell 6, site 108, Ga 9 (3 O)", "r²SCAN": -0.58, "LAK": -0.6, "HSE06": -0.64}, {"member": "cell 6, site 112, Ga 29 (3 O)", "note": "Its form leaves a lasting rearrangement of the film.", "r²SCAN": -0.46, "LAK": -0.48, "HSE06": -0.53}, {"member": "cell 6, site 112, Ga 39 (3 O)", "note": "Its form leaves a lasting rearrangement of the film.", "r²SCAN": -0.56, "LAK": -0.6, "HSE06": -0.62}, {"member": "cell 6, site 79, Ga 24 (3 O)", "r²SCAN": -0.69, "LAK": -0.73, "HSE06": -0.75}, {"member": "cell 6, site 79, Ga 40 (3 O)", "r²SCAN": -0.64, "LAK": -0.68, "HSE06": -0.71}, {"member": "cell 6, site 94, Ga 21 (3 O)", "r²SCAN": -0.32, "LAK": -0.34, "HSE06": -0.35}, {"member": "cell 6, site 94, Ga 46 (3 O)", "r²SCAN": -0.24, "LAK": -0.21}, {"member": "cell 7, site 112, Ga 41 (4 O)", "r²SCAN": -0.44, "LAK": -0.42, "HSE06": -0.48}, {"member": "cell 7, site 136, Ga 24 (3 O)", "r²SCAN": 0.0, "LAK": 0.05, "HSE06": -0.01}, {"member": "cell 7, site 136, Ga 33 (3 O)", "r²SCAN": -0.61, "LAK": -0.62, "HSE06": -0.68}, {"member": "cell 7, site 140, Ga 14 (3 O)", "note": "Its form leaves a lasting rearrangement of the film.", "r²SCAN": -0.42, "LAK": -0.4, "HSE06": -0.47}, {"member": "cell 7, site 140, Ga 45 (3 O)", "note": "Its form leaves a lasting rearrangement of the film.", "r²SCAN": -0.12, "LAK": -0.09, "HSE06": -0.16}, {"member": "cell 7, site 88, Ga 29 (3 O)", "note": "Its form leaves a lasting rearrangement of the film.", "r²SCAN": -0.03, "LAK": 0.01, "HSE06": -0.07}, {"member": "cell 8, site 148, Ga 32 (3 O)", "HSE06": -0.72}, {"member": "cell 8, site 160, Ga 19 (3 O)", "r²SCAN": -0.32, "LAK": -0.32, "HSE06": -0.35}, {"member": "cell 8, site 77, Ga 22 (3 O)", "r²SCAN": -0.14, "LAK": -0.12, "HSE06": -0.15}, {"member": "cell 8, site 77, Ga 3 (3 O)", "r²SCAN": -0.04, "LAK": -0.01, "HSE06": -0.04}]}, {"quantity": "the O 1s shift of the most changed O within 4 Å at charge +2, with the hole, in eV", "methods_and_checks": ["Plane-wave PAW DFT in VASP 6.6.1, with the potentials In_d, Ga_d_GW, Zn, O and H, at 450 eV, in a periodic amorphous cell of about 72 metal atoms, made self-consistent at the one k-point (¼, ¼, ¼). Each run begins with a rough one in PBEsol, which in a charged cell gives a BRMIX warning, as it starts from neutral atoms. Every run is a single point at a structure that r²SCAN relaxed in our DFT code, in a cell that a learned potential had quenched. A defect's structure is a minimum from a search about one site. It needn't be the lowest there, nor its charge the stable one. The cell has one defect for about 100 O, and a uniform background cancels any charge. Its O are matched to the perfect film's by the least movement, which also names any vacant site, and a distance from the defect is from the nearest of that site and its H. r²SCAN and LAK are meta-GGAs, and HSE06 is a screened hybrid. A shift is a core electron's binding energy, as XPS sees it, less its element's mean in the perfect cell. An initial-state shift has no hole, and is that of the depth of r²SCAN's 1s level, for the metals too. A shift with the hole comes from the cost in total energy of taking an electron from one atom's O 1s, In 3d, Ga 2p or Zn 2p shell and out of the cell, while the valence electrons relax, without spin, and the atoms and the other core electrons are held. That cost less the 1s level's depth is set against its mean over eight O, or two atoms of that metal, drawn at random from the perfect cell, and the difference is added to the initial-state shift. A defect's cell is aligned with the perfect one on the levels of the half of the atoms that lie furthest from the defect. The atoms described are any hydroxyl's O, the nearest metal to any H on metal and, where electrons are trapped, the nearby metal or pair of metals whose spheres gain most s electrons in r²SCAN. Beside an H, those must also match the metals that hold the electrons in our DFT code. If that leaves no O or no metal, the most changed one is added, which is that within 4 Å whose 1s level the defect moves most, up or down. In, Ga and Zn count as bonded to O within 2.65, 2.35 and 2.5 Å, and to H within 2.45, 2.2 and 2.25, and H to O within 1.3. An initial-state shift can have the wrong sign beside a defect: in our first 450 or so defects, r²SCAN's hole added 0.4 to 1.0 eV at a hydroxyl, and took 0.3 to 1.0 eV from a metal with trapped electrons, 0.2 ± 0.1 from a hydride's metal and 0.1 ± 0.2 from an O beside a vacancy. Beside a charged defect that was alone, with no free carriers, the shifts would be roughly 0.2 eV higher for each positive charge and lower for each negative one, which can be 100% of them, and that isn't added. The few drawn atoms leave the zero of the shifts with a hole unsure by about 0.04 eV, or 8% of a shift of 0.5 eV. In five defects' cells, a cutoff of 600 eV or four k-points moved r²SCAN's shifts by at most 0.01 eV, or 2% of their mean size. Between gases, such shifts were within about 5% of those of PySCF with all electrons, though each metal had only two or three gases. No larger cell was tried, and no second code has repeated a film. Against hydroxyls' measured O 1s shifts in eight crystalline hydroxides and oxyhydroxides, r²SCAN's were 14% (0.16 eV) off on average, mostly too small, which passes our bar of 25%. LAK's and HSE06's were 12% off. In amorphous InGaZnO₄, ZnGa₂O₄ and ZnAl₂O₄, seven separations of O 1s from a metal's line, less the same in that metal's own oxide, were 92% (0.23 eV) off in r²SCAN, which misses that bar, though the sources themselves scatter by 0.1 to 0.3 eV. The shifts of metal–metal bonds in GaSe and InSe had the right sign and were 33% too small, but are too few for a test. No shift at a vacancy or a hydride was checked."], "members": [{"member": "cell 1, site 101, O 106 (Ga2Zn)", "r²SCAN": 0.1, "LAK": 0.1, "HSE06": 0.12}, {"member": "cell 1, site 114, O 159 (Ga3)", "note": "Its form leaves a lasting rearrangement of the film.", "r²SCAN": 0.18, "LAK": 0.19, "HSE06": 0.21}, {"note": "Its form leaves a lasting rearrangement of the film.", "r²SCAN": -0.46, "LAK": -0.46, "HSE06": -0.46}, {"member": "cell 1, site 96, O 118 (Ga2Zn)", "note": "Its form leaves a lasting rearrangement of the film.", "r²SCAN": 0.64, "HSE06": 0.69}, {"member": "cell 2, site 126, O 101 (GaZn3)", "note": "Its form leaves a lasting rearrangement of the film.", "r²SCAN": 0.35, "LAK": 0.34, "HSE06": 0.39}, {"member": "cell 2, site 149, O 102 (Ga2Zn2)", "note": "Its form leaves a lasting rearrangement of the film.", "r²SCAN": 0.01, "LAK": 0.0, "HSE06": 0.01}, {"member": "cell 2, site 156, O 152 (Ga3)", "r²SCAN": 1.05, "LAK": 1.1, "HSE06": 1.12}, {"member": "cell 2, site 87, O 166 (Ga2Zn)", "r²SCAN": 0.26, "HSE06": 0.29}, {"member": "cell 3, site 101, O 95 (Ga2)", "note": "Its form leaves a lasting rearrangement of the film.", "r²SCAN": -0.62, "LAK": -0.62, "HSE06": -0.64}, {"member": "cell 3, site 103, O 160 (Ga3Zn)", "r²SCAN": 0.59, "LAK": 0.59, "HSE06": 0.61}, {"member": "cell 3, site 167, O 99 (Ga3)", "note": "Its form leaves a lasting rearrangement of the film.", "r²SCAN": 0.71, "LAK": 0.72, "HSE06": 0.75}, {"member": "cell 3, site 93, O 104 (Ga2Zn2)", "r²SCAN": 0.12, "LAK": 0.09, "HSE06": 0.12}, {"member": "cell 4, site 103, O 138 (Ga2Zn)", "r²SCAN": 0.83, "LAK": 0.86, "HSE06": 0.87}, {"member": "cell 4, site 104, O 84 (Ga3)", "note": "Its form lies over another that a wider search found at its site.", "r²SCAN": 1.24, "LAK": 1.29, "HSE06": 1.31}, {"member": "cell 4, site 160, O 157 (Ga2Zn)", "r²SCAN": 0.39, "LAK": 0.39, "HSE06": 0.4}, {"note": "Its form leaves a lasting rearrangement of the film."}, {"member": "cell 5, site 118, O 96 (Ga3)", "r²SCAN": 0.59, "LAK": 0.6, "HSE06": 0.63}, {"member": "cell 5, site 133, O 98 (GaZn3)", "note": "Its form leaves a lasting rearrangement of the film.", "r²SCAN": 0.16, "LAK": 0.15, "HSE06": 0.15}, {"member": "cell 5, site 152, O 89 (Ga2Zn)", "note": "Its form leaves a lasting rearrangement of the film.", "r²SCAN": 0.6, "LAK": 0.61, "HSE06": 0.62}, {"member": "cell 5, site 164, O 144 (Ga3)", "note": "Its form leaves a lasting rearrangement of the film.", "r²SCAN": 0.48, "LAK": 0.49, "HSE06": 0.52}, {"member": "cell 6, site 108, O 166 (GaZn3)", "r²SCAN": 0.48, "LAK": 0.48, "HSE06": 0.48}, {"member": "cell 6, site 112, O 126 (Ga2Zn)", "r²SCAN": 0.45, "LAK": 0.46, "HSE06": 0.46}, {"member": "cell 6, site 79, O 128 (Ga3)", "note": "Its form leaves a lasting rearrangement of the film. Its form lies over another that a wider search found at its site.", "r²SCAN": 0.42, "LAK": 0.45, "HSE06": 0.44}, {"member": "cell 6, site 79, from a later search, O 96 (Ga3)", "r²SCAN": 1.26, "LAK": 1.3, "HSE06": 1.32}, {"member": "cell 6, site 94, O 100 (Ga2Zn)", "r²SCAN": -0.48, "LAK": -0.48, "HSE06": -0.5}, {"member": "cell 7, site 112, O 87 (Ga2Zn)", "note": "Its form lies over another that a wider search found at its site.", "r²SCAN": 0.38, "LAK": 0.38, "HSE06": 0.4}, {"member": "cell 7, site 112, from a later search, O 122 (Ga2Zn)", "note": "Its form leaves a lasting rearrangement of the film.", "r²SCAN": 0.55, "LAK": 0.55, "HSE06": 0.58}, {"member": "cell 7, site 136, O 160 (Ga3)", "r²SCAN": 0.93, "LAK": 0.94, "HSE06": 0.98}, {"member": "cell 7, site 140, O 137 (Ga2Zn)", "r²SCAN": -0.14, "LAK": -0.13, "HSE06": -0.16}, {"member": "cell 7, site 88, O 82 (Ga3Zn)", "note": "Its form leaves a lasting rearrangement of the film.", "r²SCAN": 0.0, "LAK": -0.03, "HSE06": -0.01}, {"member": "cell 8, site 138, O 117 (GaZn2)", "note": "Its form leaves a lasting rearrangement of the film.", "r²SCAN": -0.49, "LAK": -0.53, "HSE06": -0.53}, {"member": "cell 8, site 148, O 78 (Ga2Zn)", "r²SCAN": 0.45, "LAK": 0.46, "HSE06": 0.47}, {"member": "cell 8, site 160, O 108 (Ga3Zn)", "r²SCAN": 0.96, "LAK": 0.97, "HSE06": 1.01}, {"member": "cell 8, site 77, O 164 (Ga2Zn)", "r²SCAN": 0.86, "LAK": 0.87, "HSE06": 0.92}]}, {"quantity": "the O 1s shift of the most changed O within 4 Å at charge 0, with the hole, in eV", "methods_and_checks": ["Plane-wave PAW DFT in VASP 6.6.1, with the potentials In_d, Ga_d_GW, Zn, O and H, at 450 eV, in a periodic amorphous cell of about 72 metal atoms, made self-consistent at the one k-point (¼, ¼, ¼). Each run begins with a rough one in PBEsol, which in a charged cell gives a BRMIX warning, as it starts from neutral atoms. Every run is a single point at a structure that r²SCAN relaxed in our DFT code, in a cell that a learned potential had quenched. A defect's structure is a minimum from a search about one site. It needn't be the lowest there, nor its charge the stable one. The cell has one defect for about 100 O, and a uniform background cancels any charge. Its O are matched to the perfect film's by the least movement, which also names any vacant site, and a distance from the defect is from the nearest of that site and its H. r²SCAN and LAK are meta-GGAs, and HSE06 is a screened hybrid. A shift is a core electron's binding energy, as XPS sees it, less its element's mean in the perfect cell. An initial-state shift has no hole, and is that of the depth of r²SCAN's 1s level, for the metals too. A shift with the hole comes from the cost in total energy of taking an electron from one atom's O 1s, In 3d, Ga 2p or Zn 2p shell and out of the cell, while the valence electrons relax, without spin, and the atoms and the other core electrons are held. That cost less the 1s level's depth is set against its mean over eight O, or two atoms of that metal, drawn at random from the perfect cell, and the difference is added to the initial-state shift. A defect's cell is aligned with the perfect one on the levels of the half of the atoms that lie furthest from the defect. The atoms described are any hydroxyl's O, the nearest metal to any H on metal and, where electrons are trapped, the nearby metal or pair of metals whose spheres gain most s electrons in r²SCAN. Beside an H, those must also match the metals that hold the electrons in our DFT code. If that leaves no O or no metal, the most changed one is added, which is that within 4 Å whose 1s level the defect moves most, up or down. In, Ga and Zn count as bonded to O within 2.65, 2.35 and 2.5 Å, and to H within 2.45, 2.2 and 2.25, and H to O within 1.3. An initial-state shift can have the wrong sign beside a defect: in our first 450 or so defects, r²SCAN's hole added 0.4 to 1.0 eV at a hydroxyl, and took 0.3 to 1.0 eV from a metal with trapped electrons, 0.2 ± 0.1 from a hydride's metal and 0.1 ± 0.2 from an O beside a vacancy. Beside a charged defect that was alone, with no free carriers, the shifts would be roughly 0.2 eV higher for each positive charge and lower for each negative one, which can be 100% of them, and that isn't added. The few drawn atoms leave the zero of the shifts with a hole unsure by about 0.04 eV, or 8% of a shift of 0.5 eV. In five defects' cells, a cutoff of 600 eV or four k-points moved r²SCAN's shifts by at most 0.01 eV, or 2% of their mean size. Between gases, such shifts were within about 5% of those of PySCF with all electrons, though each metal had only two or three gases. No larger cell was tried, and no second code has repeated a film. Against hydroxyls' measured O 1s shifts in eight crystalline hydroxides and oxyhydroxides, r²SCAN's were 14% (0.16 eV) off on average, mostly too small, which passes our bar of 25%. LAK's and HSE06's were 12% off. In amorphous InGaZnO₄, ZnGa₂O₄ and ZnAl₂O₄, seven separations of O 1s from a metal's line, less the same in that metal's own oxide, were 92% (0.23 eV) off in r²SCAN, which misses that bar, though the sources themselves scatter by 0.1 to 0.3 eV. The shifts of metal–metal bonds in GaSe and InSe had the right sign and were 33% too small, but are too few for a test. No shift at a vacancy or a hydride was checked."], "members": [{"member": "cell 1, site 101, O 142 (Ga2Zn)", "r²SCAN": -0.58, "LAK": -0.59, "HSE06": -0.58}, {"member": "cell 1, site 114, O 133 (Ga3)", "HSE06": 0.29}, {"member": "cell 1, site 127, O 125 (GaZn2)", "r²SCAN": -0.52, "LAK": -0.55, "HSE06": -0.56}, {"member": "cell 1, site 96, O 93 (Ga2Zn)", "r²SCAN": -0.49, "LAK": -0.48, "HSE06": -0.5}, {"member": "cell 2, site 126, O 127 (Zn3)", "r²SCAN": -1.33, "LAK": -1.37, "HSE06": -1.42}, {"member": "cell 2, site 149, O 85 (Ga2Zn)", "note": "Its form leaves a lasting rearrangement of the film.", "r²SCAN": -1.14, "HSE06": -1.2}, {"member": "cell 2, site 156, O 100 (Ga3)", "r²SCAN": -0.1, "LAK": -0.09, "HSE06": -0.1}, {"member": "cell 2, site 87, O 82 (GaZn3)", "note": "Its form leaves a lasting rearrangement of the film.", "r²SCAN": 0.01, "LAK": -0.01, "HSE06": 0.0}, {"member": "cell 3, site 101, O 73 (Ga3)", "note": "Its form leaves a lasting rearrangement of the film.", "r²SCAN": 0.06, "LAK": 0.06, "HSE06": 0.05}, {"member": "cell 3, site 103, O 102 (Ga2Zn2)", "r²SCAN": -0.13, "LAK": -0.14, "HSE06": -0.14}, {"member": "cell 3, site 167, O 127 (Ga3)", "r²SCAN": -0.52, "LAK": -0.52, "HSE06": -0.55}, {"member": "cell 3, site 93, O 90 (Ga3)", "r²SCAN": 0.05, "LAK": 0.05, "HSE06": 0.06}, {"member": "cell 4, site 103, O 160 (Ga2Zn)", "r²SCAN": 0.68, "LAK": 0.7, "HSE06": 0.72}, {"member": "cell 4, site 104, O 99 (Ga3)", "r²SCAN": -0.12, "LAK": -0.15, "HSE06": -0.12}, {"member": "cell 4, site 160, O 79 (GaZn2)", "note": "Its form leaves a lasting rearrangement of the film.", "r²SCAN": -0.51, "LAK": -0.51, "HSE06": -0.55}, {"r²SCAN": 0.84, "LAK": 0.86, "HSE06": 0.9}, {"member": "cell 5, site 118, O 96 (Ga2Zn)", "r²SCAN": -1.0, "LAK": -1.02, "HSE06": -1.05}, {"member": "cell 5, site 133, O 98 (GaZn3)", "note": "Its form leaves a lasting rearrangement of the film.", "r²SCAN": 0.34, "LAK": 0.34, "HSE06": 0.35}, {"member": "cell 5, site 152, O 144 (Ga3)", "r²SCAN": -0.73, "LAK": -0.76, "HSE06": -0.73}, {"member": "cell 5, site 164, O 127 (GaZn3)", "r²SCAN": -0.09, "LAK": -0.12, "HSE06": -0.11}, {"member": "cell 6, site 108, O 138 (Ga3)", "r²SCAN": 0.09, "LAK": 0.08, "HSE06": 0.07}, {"member": "cell 6, site 112, O 90 (Ga2Zn)", "note": "Its form leaves a lasting rearrangement of the film.", "r²SCAN": -0.46, "LAK": -0.48, "HSE06": -0.49}, {"member": "cell 6, site 79, O 157 (Ga2Zn)", "r²SCAN": -0.74, "LAK": -0.77, "HSE06": -0.8}, {"member": "cell 6, site 94, O 123 (Ga2Zn)", "r²SCAN": -0.31, "LAK": -0.31, "HSE06": -0.31}, {"member": "cell 7, site 112, O 91 (Ga3)", "r²SCAN": -0.07, "LAK": -0.06, "HSE06": -0.08}, {"member": "cell 7, site 136, O 109 (Ga2Zn)", "r²SCAN": 0.31, "LAK": 0.32, "HSE06": 0.31}, {"member": "cell 7, site 140, O 76 (Ga3)", "note": "Its form leaves a lasting rearrangement of the film.", "r²SCAN": -0.06, "LAK": -0.04, "HSE06": -0.07}, {"member": "cell 7, site 88, O 89 (Ga2Zn2)", "note": "Its form leaves a lasting rearrangement of the film.", "r²SCAN": 0.15, "LAK": 0.14, "HSE06": 0.15}, {"member": "cell 8, site 138, O 143 (Ga2Zn)", "r²SCAN": 0.29, "LAK": 0.32, "HSE06": 0.32}, {"member": "cell 8, site 148, O 94 (Ga3)", "r²SCAN": 0.84, "LAK": 0.85, "HSE06": 0.87}, {"member": "cell 8, site 160, O 108 (Ga3)", "r²SCAN": 0.04, "LAK": 0.03, "HSE06": 0.04}, {"member": "cell 8, site 77, O 164 (Ga2Zn)", "r²SCAN": 0.25, "LAK": 0.26}]}, {"quantity": "the Zn 2p shift of the most changed metal within 4 Å at charge +2, with the hole, in eV", "methods_and_checks": ["Plane-wave PAW DFT in VASP 6.6.1, with the potentials In_d, Ga_d_GW, Zn, O and H, at 450 eV, in a periodic amorphous cell of about 72 metal atoms, made self-consistent at the one k-point (¼, ¼, ¼). Each run begins with a rough one in PBEsol, which in a charged cell gives a BRMIX warning, as it starts from neutral atoms. Every run is a single point at a structure that r²SCAN relaxed in our DFT code, in a cell that a learned potential had quenched. A defect's structure is a minimum from a search about one site. It needn't be the lowest there, nor its charge the stable one. The cell has one defect for about 100 O, and a uniform background cancels any charge. Its O are matched to the perfect film's by the least movement, which also names any vacant site, and a distance from the defect is from the nearest of that site and its H. r²SCAN and LAK are meta-GGAs, and HSE06 is a screened hybrid. A shift is a core electron's binding energy, as XPS sees it, less its element's mean in the perfect cell. An initial-state shift has no hole, and is that of the depth of r²SCAN's 1s level, for the metals too. A shift with the hole comes from the cost in total energy of taking an electron from one atom's O 1s, In 3d, Ga 2p or Zn 2p shell and out of the cell, while the valence electrons relax, without spin, and the atoms and the other core electrons are held. That cost less the 1s level's depth is set against its mean over eight O, or two atoms of that metal, drawn at random from the perfect cell, and the difference is added to the initial-state shift. A defect's cell is aligned with the perfect one on the levels of the half of the atoms that lie furthest from the defect. The atoms described are any hydroxyl's O, the nearest metal to any H on metal and, where electrons are trapped, the nearby metal or pair of metals whose spheres gain most s electrons in r²SCAN. Beside an H, those must also match the metals that hold the electrons in our DFT code. If that leaves no O or no metal, the most changed one is added, which is that within 4 Å whose 1s level the defect moves most, up or down. In, Ga and Zn count as bonded to O within 2.65, 2.35 and 2.5 Å, and to H within 2.45, 2.2 and 2.25, and H to O within 1.3. An initial-state shift can have the wrong sign beside a defect: in our first 450 or so defects, r²SCAN's hole added 0.4 to 1.0 eV at a hydroxyl, and took 0.3 to 1.0 eV from a metal with trapped electrons, 0.2 ± 0.1 from a hydride's metal and 0.1 ± 0.2 from an O beside a vacancy. Beside a charged defect that was alone, with no free carriers, the shifts would be roughly 0.2 eV higher for each positive charge and lower for each negative one, which can be 100% of them, and that isn't added. The few drawn atoms leave the zero of the shifts with a hole unsure by about 0.04 eV, or 8% of a shift of 0.5 eV. In five defects' cells, a cutoff of 600 eV or four k-points moved r²SCAN's shifts by at most 0.01 eV, or 2% of their mean size. Between gases, such shifts were within about 5% of those of PySCF with all electrons, though each metal had only two or three gases. No larger cell was tried, and no second code has repeated a film. Against hydroxyls' measured O 1s shifts in eight crystalline hydroxides and oxyhydroxides, r²SCAN's were 14% (0.16 eV) off on average, mostly too small, which passes our bar of 25%. LAK's and HSE06's were 12% off. In amorphous InGaZnO₄, ZnGa₂O₄ and ZnAl₂O₄, seven separations of O 1s from a metal's line, less the same in that metal's own oxide, were 92% (0.23 eV) off in r²SCAN, which misses that bar, though the sources themselves scatter by 0.1 to 0.3 eV. The shifts of metal–metal bonds in GaSe and InSe had the right sign and were 33% too small, but are too few for a test. No shift at a vacancy or a hydride was checked."], "members": [{"member": "cell 1, site 101, Zn 67 (3 O)", "r²SCAN": 0.5, "LAK": 0.48, "HSE06": 0.53}, {"member": "cell 2, site 126, Zn 48 (4 O)", "note": "Its form leaves a lasting rearrangement of the film.", "r²SCAN": 0.59, "LAK": 0.55}, {"member": "cell 2, site 149, Zn 64 (5 O)", "note": "Its form leaves a lasting rearrangement of the film.", "r²SCAN": -0.42, "LAK": -0.42, "HSE06": -0.46}, {"member": "cell 2, site 87, Zn 71 (4 O)", "r²SCAN": 0.2, "LAK": 0.21, "HSE06": 0.2}, {"member": "cell 3, site 93, Zn 69 (4 O)", "r²SCAN": 0.25, "HSE06": 0.26}, {"member": "cell 4, site 160, Zn 52 (3 O)", "r²SCAN": 0.25, "LAK": 0.22, "HSE06": 0.29}, {"member": "cell 5, site 133, Zn 62 (4 O)", "note": "Its form leaves a lasting rearrangement of the film.", "r²SCAN": 0.59, "LAK": 0.63, "HSE06": 0.62}, {"member": "cell 6, site 79, Zn 49 (3 O)", "note": "Its form leaves a lasting rearrangement of the film. Its form lies over another that a wider search found at its site.", "HSE06": 0.72}, {"member": "cell 6, site 79, from a later search, Zn 61 (3 O)", "r²SCAN": 0.77, "LAK": 0.79, "HSE06": 0.83}, {"member": "cell 7, site 88, Zn 49 (3 O)", "note": "Its form leaves a lasting rearrangement of the film.", "r²SCAN": 1.08, "LAK": 1.08, "HSE06": 1.14}, {"member": "cell 8, site 148, Zn 49 (3 O)", "r²SCAN": 0.25, "LAK": 0.23}, {"member": "cell 8, site 77, Zn 59 (3 O)", "r²SCAN": 1.02, "LAK": 1.01, "HSE06": 1.12}]}, {"quantity": "the Ga 2p shift of the most changed metal within 4 Å at charge +2, with the hole, in eV", "methods_and_checks": ["Plane-wave PAW DFT in VASP 6.6.1, with the potentials In_d, Ga_d_GW, Zn, O and H, at 450 eV, in a periodic amorphous cell of about 72 metal atoms, made self-consistent at the one k-point (¼, ¼, ¼). Each run begins with a rough one in PBEsol, which in a charged cell gives a BRMIX warning, as it starts from neutral atoms. Every run is a single point at a structure that r²SCAN relaxed in our DFT code, in a cell that a learned potential had quenched. A defect's structure is a minimum from a search about one site. It needn't be the lowest there, nor its charge the stable one. The cell has one defect for about 100 O, and a uniform background cancels any charge. Its O are matched to the perfect film's by the least movement, which also names any vacant site, and a distance from the defect is from the nearest of that site and its H. r²SCAN and LAK are meta-GGAs, and HSE06 is a screened hybrid. A shift is a core electron's binding energy, as XPS sees it, less its element's mean in the perfect cell. An initial-state shift has no hole, and is that of the depth of r²SCAN's 1s level, for the metals too. A shift with the hole comes from the cost in total energy of taking an electron from one atom's O 1s, In 3d, Ga 2p or Zn 2p shell and out of the cell, while the valence electrons relax, without spin, and the atoms and the other core electrons are held. That cost less the 1s level's depth is set against its mean over eight O, or two atoms of that metal, drawn at random from the perfect cell, and the difference is added to the initial-state shift. A defect's cell is aligned with the perfect one on the levels of the half of the atoms that lie furthest from the defect. The atoms described are any hydroxyl's O, the nearest metal to any H on metal and, where electrons are trapped, the nearby metal or pair of metals whose spheres gain most s electrons in r²SCAN. Beside an H, those must also match the metals that hold the electrons in our DFT code. If that leaves no O or no metal, the most changed one is added, which is that within 4 Å whose 1s level the defect moves most, up or down. In, Ga and Zn count as bonded to O within 2.65, 2.35 and 2.5 Å, and to H within 2.45, 2.2 and 2.25, and H to O within 1.3. An initial-state shift can have the wrong sign beside a defect: in our first 450 or so defects, r²SCAN's hole added 0.4 to 1.0 eV at a hydroxyl, and took 0.3 to 1.0 eV from a metal with trapped electrons, 0.2 ± 0.1 from a hydride's metal and 0.1 ± 0.2 from an O beside a vacancy. Beside a charged defect that was alone, with no free carriers, the shifts would be roughly 0.2 eV higher for each positive charge and lower for each negative one, which can be 100% of them, and that isn't added. The few drawn atoms leave the zero of the shifts with a hole unsure by about 0.04 eV, or 8% of a shift of 0.5 eV. In five defects' cells, a cutoff of 600 eV or four k-points moved r²SCAN's shifts by at most 0.01 eV, or 2% of their mean size. Between gases, such shifts were within about 5% of those of PySCF with all electrons, though each metal had only two or three gases. No larger cell was tried, and no second code has repeated a film. Against hydroxyls' measured O 1s shifts in eight crystalline hydroxides and oxyhydroxides, r²SCAN's were 14% (0.16 eV) off on average, mostly too small, which passes our bar of 25%. LAK's and HSE06's were 12% off. In amorphous InGaZnO₄, ZnGa₂O₄ and ZnAl₂O₄, seven separations of O 1s from a metal's line, less the same in that metal's own oxide, were 92% (0.23 eV) off in r²SCAN, which misses that bar, though the sources themselves scatter by 0.1 to 0.3 eV. The shifts of metal–metal bonds in GaSe and InSe had the right sign and were 33% too small, but are too few for a test. No shift at a vacancy or a hydride was checked."], "members": [{"member": "cell 1, site 114, Ga 45 (4 O)", "note": "Its form leaves a lasting rearrangement of the film.", "LAK": 0.67, "HSE06": 0.75}, {"member": "cell 1, site 127, Ga 43 (5 O)", "note": "Its form leaves a lasting rearrangement of the film.", "r²SCAN": 0.15, "LAK": 0.22, "HSE06": 0.19}, {"member": "cell 1, site 96, Ga 12 (4 O)", "note": "Its form leaves a lasting rearrangement of the film.", "r²SCAN": 0.87, "LAK": 0.9, "HSE06": 0.94}, {"member": "cell 2, site 156, Ga 37 (4 O)", "r²SCAN": 1.04, "LAK": 1.09, "HSE06": 1.12}, {"member": "cell 3, site 101, Ga 2 (3 O)", "note": "Its form leaves a lasting rearrangement of the film.", "r²SCAN": 1.08, "LAK": 1.07, "HSE06": 1.23}, {"member": "cell 3, site 103, Ga 6 (4 O)", "r²SCAN": 0.5, "LAK": 0.51, "HSE06": 0.54}, {"member": "cell 3, site 167, Ga 1 (4 O)", "note": "Its form leaves a lasting rearrangement of the film.", "r²SCAN": 0.29, "LAK": 0.28, "HSE06": 0.31}, {"member": "cell 4, site 103, Ga 40 (4 O)", "r²SCAN": 0.39, "LAK": 0.4, "HSE06": 0.42}, {"member": "cell 4, site 104, Ga 43 (4 O)", "note": "Its form lies over another that a wider search found at its site.", "r²SCAN": 0.6, "LAK": 0.62, "HSE06": 0.62}, {"note": "Its form leaves a lasting rearrangement of the film.", "HSE06": 0.7}, {"member": "cell 5, site 118, Ga 29 (4 O)", "r²SCAN": 0.64, "LAK": 0.67, "HSE06": 0.71}, {"member": "cell 5, site 152, Ga 21 (5 O)", "note": "Its form leaves a lasting rearrangement of the film.", "r²SCAN": -0.18, "LAK": -0.13, "HSE06": -0.18}, {"member": "cell 5, site 164, Ga 15 (4 O)", "note": "Its form leaves a lasting rearrangement of the film.", "r²SCAN": 0.41, "LAK": 0.43, "HSE06": 0.45}, {"member": "cell 6, site 108, Ga 9 (4 O)", "r²SCAN": 0.37, "LAK": 0.38, "HSE06": 0.39}, {"member": "cell 6, site 112, Ga 1 (4 O)", "r²SCAN": 0.49, "LAK": 0.51, "HSE06": 0.52}, {"member": "cell 6, site 94, Ga 23 (4 O)", "r²SCAN": 0.48, "LAK": 0.48, "HSE06": 0.5}, {"member": "cell 7, site 112, Ga 41 (4 O)", "note": "Its form lies over another that a wider search found at its site.", "r²SCAN": 0.57, "LAK": 0.58, "HSE06": 0.6}, {"member": "cell 7, site 112, from a later search, Ga 36 (4 O)", "note": "Its form leaves a lasting rearrangement of the film.", "r²SCAN": 1.08, "HSE06": 1.14}, {"member": "cell 7, site 136, Ga 24 (4 O)", "r²SCAN": 0.88, "LAK": 0.92, "HSE06": 0.93}, {"member": "cell 7, site 140, Ga 17 (4 O)", "r²SCAN": 0.1, "LAK": 0.1, "HSE06": 0.09}, {"member": "cell 8, site 138, Ga 2 (4 O)", "note": "Its form leaves a lasting rearrangement of the film.", "r²SCAN": 0.45, "LAK": 0.44, "HSE06": 0.5}, {"member": "cell 8, site 160, Ga 33 (4 O)", "r²SCAN": 0.83, "LAK": 0.86, "HSE06": 0.9}]}, {"quantity": "the Zn 2p shift of a metal with a share of the trapped electrons at charge 0, with the hole, in eV", "methods_and_checks": ["Plane-wave PAW DFT in VASP 6.6.1, with the potentials In_d, Ga_d_GW, Zn, O and H, at 450 eV, in a periodic amorphous cell of about 72 metal atoms, made self-consistent at the one k-point (¼, ¼, ¼). Each run begins with a rough one in PBEsol, which in a charged cell gives a BRMIX warning, as it starts from neutral atoms. Every run is a single point at a structure that r²SCAN relaxed in our DFT code, in a cell that a learned potential had quenched. A defect's structure is a minimum from a search about one site. It needn't be the lowest there, nor its charge the stable one. The cell has one defect for about 100 O, and a uniform background cancels any charge. Its O are matched to the perfect film's by the least movement, which also names any vacant site, and a distance from the defect is from the nearest of that site and its H. r²SCAN and LAK are meta-GGAs, and HSE06 is a screened hybrid. A shift is a core electron's binding energy, as XPS sees it, less its element's mean in the perfect cell. An initial-state shift has no hole, and is that of the depth of r²SCAN's 1s level, for the metals too. A shift with the hole comes from the cost in total energy of taking an electron from one atom's O 1s, In 3d, Ga 2p or Zn 2p shell and out of the cell, while the valence electrons relax, without spin, and the atoms and the other core electrons are held. That cost less the 1s level's depth is set against its mean over eight O, or two atoms of that metal, drawn at random from the perfect cell, and the difference is added to the initial-state shift. A defect's cell is aligned with the perfect one on the levels of the half of the atoms that lie furthest from the defect. The atoms described are any hydroxyl's O, the nearest metal to any H on metal and, where electrons are trapped, the nearby metal or pair of metals whose spheres gain most s electrons in r²SCAN. Beside an H, those must also match the metals that hold the electrons in our DFT code. If that leaves no O or no metal, the most changed one is added, which is that within 4 Å whose 1s level the defect moves most, up or down. In, Ga and Zn count as bonded to O within 2.65, 2.35 and 2.5 Å, and to H within 2.45, 2.2 and 2.25, and H to O within 1.3. An initial-state shift can have the wrong sign beside a defect: in our first 450 or so defects, r²SCAN's hole added 0.4 to 1.0 eV at a hydroxyl, and took 0.3 to 1.0 eV from a metal with trapped electrons, 0.2 ± 0.1 from a hydride's metal and 0.1 ± 0.2 from an O beside a vacancy. Beside a charged defect that was alone, with no free carriers, the shifts would be roughly 0.2 eV higher for each positive charge and lower for each negative one, which can be 100% of them, and that isn't added. The few drawn atoms leave the zero of the shifts with a hole unsure by about 0.04 eV, or 8% of a shift of 0.5 eV. In five defects' cells, a cutoff of 600 eV or four k-points moved r²SCAN's shifts by at most 0.01 eV, or 2% of their mean size. Between gases, such shifts were within about 5% of those of PySCF with all electrons, though each metal had only two or three gases. No larger cell was tried, and no second code has repeated a film. Against hydroxyls' measured O 1s shifts in eight crystalline hydroxides and oxyhydroxides, r²SCAN's were 14% (0.16 eV) off on average, mostly too small, which passes our bar of 25%. LAK's and HSE06's were 12% off. In amorphous InGaZnO₄, ZnGa₂O₄ and ZnAl₂O₄, seven separations of O 1s from a metal's line, less the same in that metal's own oxide, were 92% (0.23 eV) off in r²SCAN, which misses that bar, though the sources themselves scatter by 0.1 to 0.3 eV. The shifts of metal–metal bonds in GaSe and InSe had the right sign and were 33% too small, but are too few for a test. No shift at a vacancy or a hydride was checked."], "members": [{"member": "cell 2, site 87, Zn 53 (2 O)", "note": "Its form leaves a lasting rearrangement of the film.", "r²SCAN": 0.03, "LAK": -0.04, "HSE06": -0.05}, {"member": "cell 3, site 93, Zn 59 (3 O)", "r²SCAN": 0.03, "LAK": -0.02, "HSE06": -0.02}, {"r²SCAN": 0.38, "LAK": 0.39, "HSE06": 0.36}, {"member": "cell 5, site 152, Zn 48 (3 O)", "r²SCAN": 0.37, "LAK": 0.37, "HSE06": 0.34}, {"member": "cell 6, site 108, Zn 56 (3 O)", "r²SCAN": 0.32, "LAK": 0.34, "HSE06": 0.28}, {"member": "cell 7, site 112, Zn 51 (3 O)", "r²SCAN": 0.05, "LAK": -0.01, "HSE06": 0.0}, {"member": "cell 7, site 88, Zn 49 (3 O)", "note": "Its form leaves a lasting rearrangement of the film.", "r²SCAN": 0.64, "HSE06": 0.59}, {"member": "cell 8, site 138, Zn 48 (3 O)", "r²SCAN": 0.29, "LAK": 0.3, "HSE06": 0.3}, {"member": "cell 8, site 138, Zn 68 (2 O)", "r²SCAN": 0.76, "LAK": 0.8, "HSE06": 0.74}]}]}